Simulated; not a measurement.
{"step": "cyclo[CH2CH2CH2CHCH]* → cyclo[CH2CH2CHCHCH]* + H*", "face": "C54-TiSi₂(131)", "about": "Part of a network of reactions for the thermal atomic layer deposition of TiSi2 on itself. The slab was cut from the crystal at rev-vdW-DF2's lattice (a = 4.805, b = 8.267, c = 8.541 Å), and is 7.5 Å thick, with its lowest 50% of atoms held and Si and Ti outermost. In rev-vdW-DF2 its surface energy is 10% above that of the lowest face that was tried, (111), at chemical potentials midway between those of the film's equilibria with its two neighbouring solids. In rev-vdW-DF2's tests of this slab with Cl, CO and an adatom, a finer k-mesh than the energies' moved an energy of adsorption by up to 0.01 eV (0.8%), a wider cell (where the site was the same) by 0.008 eV (0.5%), and more held layers by 0.01 eV (0.7%), where the percentages are of those energies' mean size. By rev-vdW-DF2's static energies this ending would take up more Si even at the film's Si-poor limit, so a lone fragment here binds to a face that would probably be partly covered. The film is taken to be this form of the crystal, though it may grow in another, or be amorphous.", "method": "Plane-wave PAW DFT in our DFT code. rev-vdW-DF2 made the structures and vibrations, from starts that learned potentials proposed, and r²SCAN+rVV10, optB88-vdW and RPBE are single points on those structures. optB88-vdW is close kin to rev-vdW-DF2, so their agreement shows little, and RPBE has no dispersion, so it binds large fragments too weakly. A star marks what is adsorbed. Each fragment is alone in its cell on a clean face, where a film that grows is crowded and rough. Energies are electronic, with no zero-point energy unless they say so. The slab is Ti24Si48, with its lowest 36 atoms held, in a cell of 1.11 nm² by 25 Å, with a dipole correction. Its k-mesh is 2×2 shifted for structures and 3×3 shifted for energies, which are extrapolated from a Gaussian smearing of 0.2 eV. Each energy had a search for lower electronic states. rev-vdW-DF2's also tested for a magnet, and the other methods have spin only where it found one. Wavenumbers are with the slab held still, so by the reduced mass the stretch of a bond to one of its atoms is too low, by up to about half where that atom is much the lighter. Reactants and products are each at their lowest found, and apart, from runs that aren't among those timed here. Free molecules and solids were relaxed in rev-vdW-DF2 too, in cells and meshes of their own, and each method has one cutoff for them and the slab. Atoms count as bonded within 1.22 times the sum of their covalent radii plus 0.1 Å, and hollows of different stacking aren't told apart.", "search": "The learned potential PET-MAD began 18 scans and 40 guesses with the bonds half made, and refined the lowest, which it also tried at 24 other places. Another learned potential climbed from 32 copies of the lowest tops. DFT tried 3 of the lowest paths, and a lower one may exist. Moves between sites and conformers are taken to be faster than the step. One calculator jumped between all these structures, which is the likely cause of any warning on its trajectory's energy.", "known_errors": ["Against 15 barriers of small molecules on Ru, Rh, Ir and NiAl, derived from measurements (three are those of functionals that match molecular beams, one of them RPBE), the mean absolute error was 0.41 eV (46% of the mean size) in rev-vdW-DF2, 0.50 (55%) in r²SCAN+rVV10, 0.35 (39%) in optB88-vdW and 0.16 (18%) in RPBE. On average rev-vdW-DF2 put the 7 from the gas 0.56 eV (77%) too low, the 5 splittings on the surface 0.29 eV (31%) too low and the 3 recombinations 0.28 eV (22%) too high. In rev-vdW-DF2, 29 differences between them of over 0.2 eV (0.87 on average) were 58% off, and 86% had the right sign. So rev-vdW-DF2 missed our pass mark (0.2 eV and 25%, with differences under 50% off and 85% right in sign). RPBE met it. Trends between faces are barely tested. No measured case had a halogen, a precursor or a large ligand, or was on Mo or a silicide.", "A random 162 steps were searched again on PET-MAD alone, about three times as hard and from another seed. In rev-vdW-DF2 its top was over 0.1 eV lower (about 14% of a typical barrier) in 24, and that much higher in 11. Only 10 of the lower ones were converged saddles that lead to the products, and those were at most 0.5 eV lower.", "As a test of the program alone, VASP made r²SCAN+rVV10 single points on the same structures for 1099 steps of smaller fragments without spin. Its barriers differed from our DFT code's by a mean 0.004 eV (0.6% of their mean size), and by at most 0.03."], "outcome": "The top is a saddle that was converged on DFT's forces, with a negative curvature along its mode. DFT relaxations from its two sides gave the structures before and after it. Those could stop at 0.05 eV/Å, so either may be a shelf and no true minimum.", "top_above_the_reactants_eV": {"rev-vdW-DF2": 0.56, "r²SCAN+rVV10": 0.67, "optB88-vdW": 0.58, "RPBE": 0.72, "range": "0.16 eV, 25% of their mean size (0.11 eV without RPBE)"}, "top_above_the_free_molecule_eV": {"rev-vdW-DF2": -0.71, "r²SCAN+rVV10": -0.73, "optB88-vdW": -0.68, "RPBE": 0.53, "range": "1.26 eV, 190% of their mean size (0.05 eV without RPBE)", "signs": "differ, but only by RPBE's"}, "reaction_energy_eV": {"rev-vdW-DF2": 0.27, "r²SCAN+rVV10": 0.35, "optB88-vdW": 0.28, "RPBE": 0.51, "range": "0.24 eV, 68% of their mean size (0.08 eV without RPBE)", "signs": "agree"}, "rates": {"about": "By transition-state theory, at kT/h over the highest in free energy of the top and the two sides, with no tunnelling, diffusion or count of equivalent paths. Where two fragments meet, a constant is per site, and is to be multiplied by both coverages. The adsorbate's atoms vibrate harmonically on a rigid slab, with imaginary modes and those under 50 cm⁻¹ raised to that, which understates the entropy of what is loosely bound.", "°C": [200, 300, 400], "forward": {"rev-vdW-DF2_zero_point_change_to_the_top_eV": -0.16, "rev-vdW-DF2_prefactor_over_the_top_at_300_°C_per_s": "9.2e+12", "log10_rate_constant_per_s": {"rev-vdW-DF2": [8.6, 9.4, 10.0], "r²SCAN+rVV10": [7.5, 8.5, 9.3], "optB88-vdW": [8.4, 9.3, 9.9], "RPBE": [7.0, 8.1, 8.9], "range": [1.6, 1.3, 1.1], "range_without_RPBE": [1.1, 0.9, 0.7]}}, "backward": {"rev-vdW-DF2_zero_point_change_to_the_top_eV": -0.01, "rev-vdW-DF2_prefactor_over_the_top_at_300_°C_per_s": "1.1e+13", "log10_rate_constant_per_s": {"rev-vdW-DF2": [9.9, 10.5, 10.9], "r²SCAN+rVV10": [9.7, 10.3, 10.7], "optB88-vdW": [9.9, 10.4, 10.9], "RPBE": [10.8, 11.2, 11.5], "range": [1.1, 0.9, 0.8], "range_without_RPBE": [0.2, 0.2, 0.2]}}, "from_the_gas": {"about": "Of an ideal gas that is trapped at every collision, and then either leaves or takes this step, on 15 sites a nm².", "collisions_per_site_and_s_at_10_Pa": [9800.0, 8900.0, 8200.0], "log10_chance_per_collision": {"rev-vdW-DF2": [0.0, 0.0, 0.0], "r²SCAN+rVV10": [0.0, 0.0, 0.0], "optB88-vdW": [0.0, 0.0, -0.1], "RPBE": [-9.7, -8.8, -8.2], "range": [9.7, 8.8, 8.2], "range_without_RPBE": [0.0, 0.0, 0.1]}}}, "in_rev-vdW-DF2": {"apart": {"cyclo[CH2CH2CH2CHCH]*": "C to 1 Si and 1 Ti; H to 1 Ti; C to 1 Si", "cyclo[CH2CH2CHCHCH]*": "C to 1 Ti (×3); C to 1 Si; H to 1 Ti", "H*": "H to 2 Ti"}, "along_the_path": {"before": {"eV_against_the_top_on_the_structures_mesh": -0.31, "parting_C5–H7_Å": 1.16, "bonded": "C to 1 Si; C to 1 Ti (×2); H to 1 Ti"}, "top": {"eV_against_the_top_on_the_structures_mesh": 0.0, "parting_C5–H7_Å": 1.59, "bonded": "C to 1 Si; C to 1 Ti (×2); H to 1 Ti"}, "after": {"eV_against_the_top_on_the_structures_mesh": -0.28, "parting_C5–H7_Å": 2.41, "bonded": "C to 1 Si; C to 1 Ti (×2); H to 2 Ti"}}, "at_the_top": {"bonds_to_the_slab_Å": {"C1–Si(s)": [1.96], "C3–Ti(s)": [2.33], "C5–Ti(s)": [2.46], "H7–Ti(s)": [1.83]}, "own_bonds_Å": {"C1–C3": 1.52, "C3–C5": 1.42, "C5–C8": 1.53, "C1–C11": 1.54, "C8–C11": 1.55}, "bader_charge_e": -1.06, "bader_charges_e": {"C1": -0.55, "C3": -0.24, "C5": -0.11, "C8": 0.04, "C11": 0.04}, "work_function_eV": {"clean": 4.38, "with_it": 3.93}, "d_band_centre_of_the_bonded_atoms_when_clean_eV": 0.95, "largest_move_of_a_slab_atom_Å": 0.22, "wavenumbers_cm-1": "854i 80 90 138 207 235 304 392 502 646 669 692 770 801 881 884 924 973 1021 1054 1075 1100 1153 1178 1210 1249 1256 1300 1355 1406 1429 1487 2846 2932 2953 2961 2976 3038 3072", "structure_Å": "C1 0.00 0.00 2.03; H2 -0.29 0.92 2.56; C3 1.51 -0.21 2.06; H4 2.19 0.61 2.31; C5 1.82 -1.57 2.32; H6 2.76 -1.81 2.83; H7 2.29 -2.40 1.05; C8 0.56 -2.32 2.71; H9 0.69 -2.79 3.69; H10 0.34 -3.15 2.00; C11 -0.57 -1.26 2.73; H12 -0.82 -1.00 3.77; H13 -1.50 -1.62 2.26; Si(s) -0.41 0.33 0.14; Ti(s) 2.33 -0.91 0.00"}}, "notes": ["No barrier was sought between the gas and its adsorbed state."], "run_times": ["a search for a fragment's poses with the learned potential PET-MAD (85 atoms): 622 s on 16 vCPUs (AMD EPYC).", "a search for a step's saddles with the learned potential PET-MAD (85 atoms): 1,737 s on 16 vCPUs (Intel Xeon).", "rev-vdW-DF2 search for a saddle and its ends in our DFT code, with the learned potential PET-MAD choosing the steps, 2 runs (85 atoms): 463 to 633 s each on 16 vCPUs (AMD EPYC).", "rev-vdW-DF2 relaxation of a slab in our DFT code (72 atoms): 31 s on 16 vCPUs (AMD EPYC).", "rev-vdW-DF2 single point on a slab in our DFT code, with a search for lower electronic states, 3 runs (72 to 85 atoms): 14 to 344 s each on 16 vCPUs (AMD EPYC).", "r²SCAN+rVV10 single point on a slab in our DFT code, with a search for lower electronic states, 2 runs (72 to 85 atoms): 104 to 140 s each on 16 vCPUs (AMD EPYC).", "optB88-vdW single point on a slab in our DFT code, with a search for lower electronic states, 2 runs (72 to 85 atoms): 31 to 140 s each on 16 vCPUs (AMD EPYC, Intel Xeon).", "RPBE single point on a slab in our DFT code, with a search for lower electronic states, 2 runs (72 to 85 atoms): 40 to 44 s each on 16 vCPUs (AMD EPYC, Intel Xeon).", "searches for saddles and their ends with a learned potential, and not DFT (85 atoms): 23 s on one shared H100.", "rev-vdW-DF2 force constants of an adsorbate by finite differences in our DFT code, 3 runs (85 atoms): 237 to 505 s each on 16 vCPUs (AMD EPYC, Intel Xeon)."]}